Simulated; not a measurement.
{"formula": "Rb2GeF6", "space_group": "P6_3mc", "property": "Bader charges", "method": {"name": "r²SCAN, with Bader's analysis of the density", "program": "our DFT code", "known_error": "In our tests on over 100 crystals, our DFT code's and VASP's mean charges of an element differed by 0.01 e in the median, and by about 0.3 e at most, in perchlorates, where our DFT code's match a calculation with all the electrons."}, "notes": ["A Bader charge is not an oxidation state: in a salt it's usually smaller, and in an alloy it also counts how the atoms share the space.", "Our own script averages the atoms' charges, and gives any maximum of the density on a bond between two like atoms of a non-metal or metalloid to those atoms.", "The remaining notes are on the crystal's structure and ground state.", "The gap of a halide in r²SCAN is typically 25 to 35% too narrow, by our tests."], "values": {"mean_charges_e": {"Rb": 0.93, "Ge": 2.78, "F": -0.77}, "mean_basin_volumes_Å3": {"Rb": 24.5, "Ge": 5.4, "F": 15.2}}, "structure": {"cell": {"a": 5.928, "c": 9.618}, "sites": [["Rb", "2a", 0, 0, 0], ["Rb", "2b", "1/3", "2/3", 0.2228], ["Ge", "2b", "1/3", "2/3", 0.8402], ["F", "6c", 0.1873, 0.8127, 0.7358], ["F", "6c", 0.4762, 0.5238, 0.9503]], "relaxed_in": "r²SCAN", "starting_structure": "a measured one from the Crystallography Open Database"}, "ground_state": {"method": "r²SCAN", "program": "our DFT code", "energy_above_hull_meV_per_atom": 0, "magnetic_order": "none"}, "run_times": {"this_property": ["Our DFT code, r²SCAN single point with Bader charges (18 atoms, 196 k-points): 22 s on 4 vCPUs (AMD EPYC)."]}}